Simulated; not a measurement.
{"formula": "Sr2CrWO6", "space_group": "P2_1/c", "property": "magnetic ground state among collinear orders", "method": {"name": "r²SCAN+U (U = 1 eV on Cr and 3 eV on W)", "program": "dft", "known_error": "On oxides and halides with a U in our tests, it told rightly whether a magnet has a net moment or is an antiferromagnet in 158 of 184, missed measured ordered moments by 0.3 μB on average, and gave an order to 10 of 11 that really have none. Its competing phases and elements may have used one too. Put on one zero, their energies agreed within 0.13 meV per atom in nine of ten, but about one magnetic run in fifty ended in another state."}, "notes": ["The moments are spins alone, and a site's is that within a sphere whose radius is about 0.4 of its atom's shortest bond. That holds only a third to three quarters of a 4d or 5d ion's spin.", "The values with spin–orbit coupling rest on a further run, with no atom moved and the spins started along c. All the others leave it out.", "The gap in r²SCAN+U may be too narrow, but a U on Mo or W can also open a gap in a crystal that is really a metal.", "The magnetic orders were compared without spin–orbit coupling, which is strong on W, and can change which is lowest."], "caution": "Some of these results are doubtful; see the notes after them.", "values": {"magnetic_order": "ferrimagnetic", "kind_of_order_is_decided_in_this_method": true, "net_moment_μB_per_formula_unit": 2.0, "magnetisation_T": 0.19, "site_moments_μB": {"Cr": 2.31, "W": -0.4}, "with_spin_orbit": {"sizes_of_spin_moments_μB": {"Cr": 2.31, "W": 0.39}, "net_spin_moment_μB_per_formula_unit": 2.03}, "without_it_on_the_same_k_points": {"sizes_of_spin_moments_μB": {"Cr": 2.31, "W": 0.4}, "net_spin_moment_μB_per_formula_unit": 2.0}, "list_of_orders": [{"order": "the ground state's order (spins opposed in all of the Cr–W pairs at 3.92 Å, all at 3.95 Å and none of the Cr–Cr pairs at 5.56 Å)", "energy_meV_per_magnetic_atom": -107}, {"order": "spins opposed in half of the Cr–W pairs at 3.92 Å, all at 3.95 Å and 2/3 of the Cr–Cr pairs at 5.56 Å", "energy_meV_per_magnetic_atom": -87}, {"order": "spins opposed in half of the Cr–W pairs at 3.92 Å, all at 3.95 Å and 1/3 of the Cr–Cr pairs at 5.56 Å", "energy_meV_per_magnetic_atom": -85}, {"order": "parallel spins", "energy_meV_per_magnetic_atom": 0}]}, "measured": ["Measured on Sr2CrWO6 (Fm-3m): ordered moment -0.33 μB (powder, for W, XMCD sum rules)."], "structure": {"cell": {"a": 5.555, "b": 5.527, "c": 9.682, "beta": 125.27}, "sites": [["Sr", "4e", 0.2493, 0.0064, 0.7488], ["Cr", "2a", 0, 0, 0], ["W", "2d", 0.5, 0, 0.5], ["O", "4e", 0.2136, -0.0001, 0.2489], ["O", "4e", 0.256, 0.7407, 0.0193], ["O", "4e", 0.2839, 0.2448, 0.017]], "relaxed_in": "r²SCAN+U (U = 1 eV on Cr and 3 eV on W)", "starting_structure": "a calculated one from the Alexandria database"}, "ground_state": {"method": "r²SCAN+U", "program": "dft", "energy_above_hull_meV_per_atom": 13}, "notes_on_the_results": {"notes": ["By their coarse meshes of k-points, the list's energies can be several meV off.", "The lowest calculated mixture of competing phases rests on the fitted energy of W, with which that metal's compounds are usually off by 0.1 eV for each of its atoms, and seldom by over 0.3. Alloys and other metal-rich compounds of W are left out in r²SCAN+U, and one of them might lower the mixture.", "Spins are opposed in all of the Cr–W pairs at 3.92 Å and in all at 3.95 Å. The pairs that O bridges at over 140° are Cr–O–W at 3.92 Å (170 to 171°) and 3.95 Å (169°), all opposed.", "This is the lowest state found from 25 collinear starts. The list's distances and energies, per Cr or W atom, are from rougher runs with fewer k-points, on one structure close to the final one. With the two compared states relaxed and with the full k-points, this state lies 89 meV per Cr or W atom below parallel spins. The list leaves out further states, from −58 up.", "The electrons with a U may settle in several states, and this is the lowest that a search found in this cell."]}}